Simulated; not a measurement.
{"formula": "Cs2Cu3ScF12", "space_group": "C2/m", "property": "band gap", "method": {"name": "HSE06, without phonons or spin–orbit coupling", "program": "dft", "known_error": "In our tests HSE06 and r²SCAN disagreed on which magnets are half-metals, as on Co₂MnSi and Co₂FeSi, and we have no test of one spin's gap against measurement."}, "notes": ["HSE06 exaggerates a metal's splitting of the spins, and can make a half-metal of one that really has no such gap, or no moments.", "The calculation keeps the crystal's symmetry, so it could miss a gap that needs orbitals or charges to order, or atoms to pair.", "The remaining notes are on the crystal's structure and ground state.", "Without a U, r²SCAN can turn an insulating oxide or halide with moments into a metal.", "r²SCAN can give a metal moments that are too large, or that the real one lacks, and can choose the wrong order."], "caution": "The crystal's structure or ground state is in some doubt; see the notes after the results.", "structure": {"cell": {"a": 12.342, "b": 7.334, "c": 7.546, "beta": 124.66}, "sites": [["Cs", "4i", 0.3863, 0, 0.6529], ["Cu", "2a", 0, 0, 0], ["Cu", "4e", 0.25, 0.25, 0], ["Sc", "2c", 0, 0, 0.5], ["F", "4i", 0.0895, 0, 0.3502], ["F", "4i", 0.3142, 0, 0.0438], ["F", "8j", 0.1214, 0.1891, 0.0529], ["F", "8j", 0.124, 0.2037, 0.6917]], "relaxed_in": "r²SCAN", "starting_structure": "a calculated one from the Alexandria database"}, "values": {"band_gap_eV": 0.0, "gap_of_one_spin_eV": 4.83}, "ground_state": {"method": "r²SCAN", "program": "dft", "energy_above_hull_meV_per_atom": 2, "band_gap_eV": 0.0, "magnetic_order": "ferrimagnetic"}, "notes_on_the_results": {"notes": ["The bands touch, cross or nearly do, so any gap is under 0.05 eV.", "The band edges aren't followed once the gap has closed, so how far the bands overlap or have crossed is unknown.", "It is a half-metal in HSE06: the majority spin has a gap of 4.83 eV, with the Fermi level about 1.2 eV above the gap's lower edge.", "In r²SCAN it is a half-metal too.", "The remaining notes are on the crystal's structure and ground state.", "The crystal's relaxation began in space group R-3m with 18 atoms in the primitive cell, and didn't keep that symmetry.", "Against the structure on which the magnetic orders were first compared, the lowest one's relaxation strains the crystal by up to 2.4% and shifts atoms by up to 0.20 Å."]}, "run_times": {"this_property": ["HSE06 single point with band energies, 2 runs (18 atoms, 60 k-points, bands at 7 k-points, spin-polarised): 2.1 to 3.5 min each on 16 vCPUs (Intel Xeon).", "PBEsol+U single point, 2 runs (18 atoms, 2×2×2 k-mesh, spin-polarised): 10 to 12 s each on 4 vCPUs (Intel Xeon).", "PBEsol+U search for the lowest filling of the orbitals (18 atoms, 2×2×2 k-mesh, spin-polarised, light settings): 79 s on 4 vCPUs (Intel Xeon).", "Together these used 97 vCPU-minutes."]}}